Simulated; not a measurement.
{"formula": "ZrAuB", "space_group": "Cmcm", "property": "Bader charges", "method": {"name": "r²SCAN, with Bader's analysis of the density", "program": "our DFT code", "known_error": "In our tests on over 100 crystals, our DFT code's and VASP's mean charges of an element differed by 0.01 e in the median, and by about 0.3 e at most, in perchlorates, where our DFT code's match a calculation with all the electrons."}, "notes": ["A Bader charge is not an oxidation state: in a salt it's usually smaller, and in an alloy it also counts how the atoms share the space.", "Our own script averages the atoms' charges, and gives any maximum of the density on a bond between two like atoms of a non-metal or metalloid to those atoms.", "Electrons between the atoms, as in an electride, count as an atom's unless the density has a maximum there.", "The values leave out spin–orbit coupling."], "values": {"mean_charges_e": {"Zr": 1.69, "Au": -0.73, "B": -0.96}, "mean_basin_volumes_Å3": {"Zr": 12.6, "Au": 20.1, "B": 10.6}}, "structure": {"cell": {"a": 3.607, "b": 14.801, "c": 3.242}, "sites": [["Zr", "4c", 0, 0.0901, 0.25], ["Au", "4c", 0, 0.3006, 0.25], ["B", "4c", 0, 0.4727, 0.25]], "relaxed_in": "r²SCAN", "starting_structure": "a calculated one from the Alexandria database"}, "ground_state": {"method": "r²SCAN", "program": "our DFT code", "energy_above_hull_meV_per_atom": 75, "magnetic_order": "none"}, "run_times": {"this_property": ["Our DFT code, r²SCAN single point with Bader charges (6 atoms, 1,024 k-points): 24 s on 4 vCPUs (AMD EPYC)."]}}